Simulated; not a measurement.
{"step": "Ni(CH2CHCH2)(Cp)* + H* → Ni(Cp)* + CH3CHCH2*", "abbreviations": {"Cp": "cyclopentadienyl, C5H5"}, "face": "NiSi(111)", "about": "Part of a network of reactions for the thermal atomic layer deposition of NiSi on itself. The slab was cut from the crystal at rev-vdW-DF2's lattice (a = 5.156, b = 3.364, c = 5.600 Å), and is 8.2 Å thick, with its lowest 57% of atoms held and Ni and Si outermost. In rev-vdW-DF2 it had the lowest surface energy, by only 1 to 3%, of 39 endings of 9 low-index faces that aren't polar, each in its smallest cell, at chemical potentials midway between those of the film's equilibria with its two neighbouring solids. In rev-vdW-DF2's tests of this slab with Cl, CO and an adatom, a finer k-mesh than the energies' moved an energy of adsorption by up to 0.01 eV (0.8%), a wider cell (where the site was the same) by 0.009 eV (0.7%), and more held layers by 0.03 eV (2.3%), where the percentages are of those energies' mean size.", "method": "Plane-wave PAW DFT in our DFT code. rev-vdW-DF2 made the structures and vibrations, from starts that learned potentials proposed, and r²SCAN+rVV10, optB88-vdW and RPBE are single points on those structures. optB88-vdW is close kin to rev-vdW-DF2, so their agreement shows little, and RPBE has no dispersion, so it binds large fragments too weakly. A star marks what is adsorbed. Each fragment is alone in its cell on a clean face, where a film that grows is crowded and rough. Energies are electronic, with no zero-point energy unless they say so. The slab is Ni42Si48, with its lowest 51 atoms held, in a cell of 1.16 nm² by 27.5 Å, with a dipole correction. Its k-mesh is 2×2 shifted for structures and 3×3 shifted for energies, which are extrapolated from a Gaussian smearing of 0.2 eV. Each energy had a search for lower electronic states. rev-vdW-DF2's also tested for a magnet, and the other methods have spin only where it found one. Wavenumbers are with the slab held still, so by the reduced mass the stretch of a bond to one of its atoms is too low, by up to about half where that atom is much the lighter. Reactants and products are each at their lowest found, and apart, from runs that aren't among those timed here. For a metal complex that any cycle doses, a whole silane, H2, O2, O3 and N2O, that is only among the forms in which it lands from the gas. Atoms count as bonded within 1.22 times the sum of their covalent radii plus 0.1 Å, and hollows of different stacking aren't told apart.", "search": "The learned potential PET-MAD began 64 scans, and refined the lowest. Another learned potential climbed from 32 copies of the lowest tops. A second search began from a low pose of Ni(CH2CHCH2)(Cp)* that DFT had relaxed. DFT tried 4 of the lowest paths, and a lower one may exist. Moves between sites and conformers are taken to be faster than the step. One calculator jumped between all these structures, which is the likely cause of any warning on its trajectory's energy.", "known_errors": ["Against 15 barriers of small molecules on Ru, Rh, Ir and NiAl, derived from measurements (three are those of functionals that match molecular beams, one of them RPBE), the mean absolute error was 0.41 eV (46% of the mean size) in rev-vdW-DF2, 0.50 (55%) in r²SCAN+rVV10, 0.35 (39%) in optB88-vdW and 0.16 (18%) in RPBE. On average rev-vdW-DF2 put the 7 from the gas 0.56 eV (77%) too low, the 5 splittings on the surface 0.29 eV (31%) too low and the 3 recombinations 0.28 eV (22%) too high. In rev-vdW-DF2, 29 differences between them of over 0.2 eV (0.87 on average) were 58% off, and 86% had the right sign. So rev-vdW-DF2 missed our pass mark (0.2 eV and 25%, with differences under 50% off and 85% right in sign). RPBE met it. Trends between faces are barely tested. No measured case had a halogen, a precursor or a large ligand, or was on Mo or a silicide.", "In all 26 whole reactions that were checked against tabulated enthalpies (of metal halides, carbonyls and RuO₄), all four methods put the way from the gaseous precursor to the film too far uphill, by a mean 1.6 to 1.9 eV a molecule (47% to 57% of the mean size). Their spread doesn't show this error, and how it's shared among the steps is unknown.", "A random 162 steps were searched again on PET-MAD alone, about three times as hard and from another seed. In rev-vdW-DF2 its top was over 0.1 eV lower (about 14% of a typical barrier) in 24, and that much higher in 11. Only 10 of the lower ones were converged saddles that lead to the products, and those were at most 0.5 eV lower.", "As a test of the program alone, VASP made r²SCAN+rVV10 single points on the same structures for 1099 steps of smaller fragments without spin. Its barriers differed from our DFT code's by a mean 0.004 eV (0.6% of their mean size), and by at most 0.03."], "outcome": "On the lowest proposed path DFT couldn't converge this step's saddle, so the barrier is only an estimate, which may be too high or too low. The top is no stationary point: DFT relaxed it with its reacting coordinates held where PET-MAD's path was highest, and with springs on any other bond within the adsorbate that was about to part. ", "reaction_energy_eV": {"rev-vdW-DF2": -2.06, "r²SCAN+rVV10": -2.17, "optB88-vdW": -1.96, "RPBE": -2.01, "range": "0.21 eV, 10% of their mean size (0.21 eV without RPBE)", "signs": "agree"}, "in_rev-vdW-DF2": {"apart": {"Ni(CH2CHCH2)(Cp)*": "Ni to 1 Si; C to 1 Si", "H*": "H to 1 Si", "Ni(Cp)*": "Ni to 1 Ni and 3 Si", "CH3CHCH2*": "C to 1 Si (×2)"}, "at_the_top": {"bonds_to_the_slab_Å": {"Ni1–Si(s)": [2.26], "Ni1–Ni(s)": [2.65], "C2–Si(s)": [1.9], "H20–Ni(s)": [1.65, 1.69], "H20–Si(s)": [1.84]}, "own_bonds_Å": {"C2–C5": 1.5, "C5–C7": 1.36, "Ni1–C10": 2.14, "Ni1–C12": 2.29, "C10–C12": 1.42, "Ni1–C14": 2.28, "C12–C14": 1.43, "Ni1–C16": 2.15, "C14–C16": 1.41, "Ni1–C18": 2.04, "C10–C18": 1.44, "C16–C18": 1.44}, "bader_charge_e": -0.93, "bader_charges_e": {"Ni1": 0.27, "C2": -0.64, "C5": -0.06, "C7": -0.1, "C10": -0.1, "C12": -0.08, "C14": -0.09, "C16": -0.1, "C18": -0.12}, "work_function_eV": {"clean": 4.92, "with_it": 3.93}, "d_band_centre_of_the_bonded_atoms_when_clean_eV": -2.14, "largest_move_of_a_slab_atom_Å": 0.23, "wavenumbers_cm-1": "115i 42 62 80 94 125 140 155 168 197 220 238 260 334 420 534 554 559 601 713 751 760 774 803 809 812 861 874 883 905 934 982 1001 1014 1028 1039 1044 1096 1111 1151 1202 1240 1276 1314 1327 1365 1390 1399 1422 1552 2905 2945 3053 3062 3065 3124 3138 3143 3146 3152"}}, "run_times": ["a search for a fragment's poses with the learned potential PET-MAD (109 atoms): 1,691 s on 16 vCPUs (AMD EPYC).", "a search for a step's saddles with the learned potential PET-MAD, 2 runs (110 atoms): 5,150 to 6,693 s each on 16 vCPUs (AMD EPYC).", "rev-vdW-DF2 search for a saddle and its ends in our DFT code, with the learned potential PET-MAD choosing the steps, 2 runs (110 atoms): 7,260 to 7,542 s each on 16 vCPUs (AMD EPYC).", "rev-vdW-DF2 relaxation of a slab in our DFT code (90 atoms): 40 s on 16 vCPUs (AMD EPYC).", "rev-vdW-DF2 single point on a slab in our DFT code, with a search for lower electronic states, 2 runs (90 atoms): 25 to 306 s each on 16 vCPUs (AMD EPYC).", "r²SCAN+rVV10 single point on a slab in our DFT code, with a search for lower electronic states, 2 runs (90 to 110 atoms): 171 to 201 s each on 16 vCPUs (AMD EPYC).", "optB88-vdW single point on a slab in our DFT code, with a search for lower electronic states, 2 runs (90 to 110 atoms): 38 to 104 s each on 16 vCPUs (AMD EPYC).", "RPBE single point on a slab in our DFT code, with a search for lower electronic states, 2 runs (90 to 110 atoms): 40 to 49 s each on 16 vCPUs (AMD EPYC).", "searches for saddles and their ends with a learned potential, and not DFT (110 atoms): 22 s on one shared H100.", "rev-vdW-DF2 relaxation of a held top in our DFT code, with the learned potential PET-MAD choosing the steps (110 atoms): 142 s on 16 vCPUs (AMD EPYC).", "rev-vdW-DF2 single point on a slab in our DFT code, with a search for lower electronic states (110 atoms): 337 s on 32 vCPUs (Intel Xeon).", "rev-vdW-DF2 force constants of an adsorbate by finite differences in our DFT code, 4 runs (110 atoms): 727 to 2,865 s each on 16 vCPUs (AMD EPYC, Intel Xeon)."]}